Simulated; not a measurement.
{"property": "how strain changes a hop's barrier", "host": "β-Ga2O3", "formula": "Ga2O3", "defect": "an interstitial Pt", "symbol": "Pt_i", "method": "Plane-wave PAW DFT, in a supercell of 170 sites with one k-point away from Γ, Gaussian smearing of 0.01 eV and no symmetry, at 0 K and without vibrations, dispersion or spin–orbit coupling. The starts are the lowest form and the highest saddle of the lowest path for long-range travel that a search with elastic bands had found in r²SCAN, without strain and with an older build. r²SCAN relaxed the atoms to 0.005 eV/Å without strain, and to 0.01 at each strain of the series. The saddle, to twice those forces, came from a minimum-mode search that tested its curvature and order once but not its ends, and was mostly followed by relaxations across that mode and our own Newton steps along it. HSE06 and PBEsol each moved the atoms again, without strain. Each method has its own lattice and elastic constants, and its cutoff's middle is 570 eV in r²SCAN, 510 eV in HSE06 and 510 eV in PBEsol. Each relaxed cell was searched for lower electronic states. A strained one starts from the unstrained structure and magnetic order, so another form may come lower under strain. Dipoles come from the stress less the perfect supercell's, averaged over the defect's own symmetry. Charged formation energies have Kumagai and Oba's correction, with r²SCAN's static permittivity and its slope in the strain. Their dipoles take the band edge's own slope, in place of the program's estimated offset. A barrier is a plain difference of energies.", "known_error": "This kind missed its check against measurements. The main methods missed five measured migration volumes, all small, by 93% of their mean size on average. Only one was in a host with a gap, germanium, where r²SCAN has the right sign but over twice the size. No saddle's anisotropy was checked. A migration volume can depend on the supercell's size, mostly in oxides and Ge. In r²SCAN a larger supercell changed 13 of 77 migration volumes by over 10% and 0.5 Å³, with a median of 19% among those. Ten of them were among the 32 in oxides, and two among the five in Ge.", "definitions": "Strain and stress are positive in tension. The conventional cell's a lies along x and its b in the plane of x and y, and tensors are listed as xx, yy, zz, yz, xz and xy. The elastic dipole is minus the formation energy's slope in the strain, with the atoms' chemical potentials fixed. The relaxation volume is that energy's slope in the pressure, where 1 Å³ is 6.24 meV/GPa. It's the crystal's change of volume at a fixed number of sites. An atom's listed neighbours are only its nearest, and may leave out bonds that are over about a tenth longer. A charged defect's values depend on where its electrons go, and have the Fermi level tied to the valence band's top unless they name the conduction band. Where a strain splits either edge, dipoles and slopes take its mean. The barrier is the saddle's energy over the lowest form's, which needn't lie beside it, and leaves out the defect's formation. The migration dipole is the saddle's less the mean over the lowest form's orientations, and a positive migration volume means that pressure raises the barrier. Under biaxial strain the crystal is a film on the named plane with a free face, and under uniaxial stress a bar along the named direction with free sides, both by linear elasticity.", "notes": ["Another form lay within 0.15 eV of the lowest, and could fall below it under strain.", "This charge needn't be the stable one at a given Fermi level.", "Without strain, one such path runs only along one line, or any equivalent one, and the search found none as low that spreads further."], "host_crystal": {"space_group": "C2/m", "a_b_c_Å": {"r²SCAN": [12.256, 3.04, 5.809], "HSE06": [12.279, 3.042, 5.808], "PBEsol": [12.279, 3.047, 5.81]}, "β_in_r²SCAN_degrees": 103.8, "volume_per_atom_Å3": {"r²SCAN": 10.51, "HSE06": 10.53, "PBEsol": 10.56}, "bulk_modulus_GPa": {"r²SCAN": 181, "HSE06": 181, "PBEsol": 168}, "elastic_constants_in_r²SCAN_GPa": {"C11": 243, "C12": 126, "C13": 138, "C15": -20, "C22": 355, "C23": 84, "C25": 13, "C33": 355, "C35": 9, "C44": 55, "C46": 19, "C55": 74, "C66": 99}, "band_gap_eV": {"r²SCAN": 3.02, "HSE06": 4.19, "PBEsol": 2.23}, "gap_under_pressure_meV_per_GPa": {"r²SCAN": 45.0, "HSE06": 46.3, "PBEsol": 45.6}}, "lowest_form": {"charge": 2, "net_spin_μB": 0, "structure_in_r²SCAN": {"point_group_within_0.1_Å": "-1", "in_words": "One Pt lies between the sites, with 4 O at 1.97 to 2.08 Å, 2 Ga at 2.49 Å and 2 Ga at 2.73 Å. The host's other largest moves are O by 0.57 Å, O by 0.57 Å, O by 0.47 Å and O by 0.47 Å.", "nearest_atoms_Å": ["Pt 0.00 0.00 0.00", "O -1.65 0.89 0.59", "O 1.65 -0.89 -0.59", "O 0.98 1.77 -0.47", "O -0.98 -1.77 0.47", "Ga -1.86 0.82 -1.43", "Ga 1.86 -0.82 1.43", "Ga 1.74 0.74 -1.96", "Ga -1.74 -0.74 1.96"]}, "Bader_charges_and_volumes_in_r²SCAN": "Pt +0.72 e and 14.7 Å³; the perfect host's Ga +1.99 e and 7.7 Å³; the perfect host's O -1.33 e and 12.4 Å³", "elastic_dipole_eV": {"r²SCAN": [19.8, 16.4, 27.7, -4.3, 1.3, -7.4], "HSE06": [20.3, 17.0, 27.1, -4.9, 2.1, -7.8], "PBEsol": [17.9, 15.1, 26.2, -4.0, 1.0, -6.6]}, "relaxation_volume_Å3": {"r²SCAN": 18.6, "HSE06": 18.8, "PBEsol": 18.4}, "relaxation_volume_with_the_Fermi_level_at_the_conduction_band_Å3": {"r²SCAN": 33.0, "HSE06": 33.7, "PBEsol": 33.0}}, "saddle": {"charge": 2, "net_spin_μB": 0, "structure_in_r²SCAN": {"point_group_within_0.1_Å": "1", "in_words": "One Pt lies between the sites, with 3 O at 1.90 to 2.03 Å, 1 Ga at 2.41 Å and 2 Ga at 2.57 to 2.63 Å. One O has 1 Pt at 1.90 Å and 2 Ga at 1.95 Å, and lies 0.60 Å from a site of O, which in the perfect crystal has 3 neighbours at a mean 1.91 Å. The host's other largest moves are Ga by 0.65 Å, O by 0.46 Å and Ga by 0.44 Å.", "nearest_atoms_Å": ["O -0.28 0.91 0.01", "Pt 0.28 -0.91 -0.01", "Ga -0.90 0.52 -1.79", "Ga -0.59 2.10 1.53", "O 2.15 -1.22 -0.68", "O -0.01 -2.91 0.08", "Ga -0.84 -1.11 2.11", "Ga -0.80 -2.69 -1.62"]}, "Bader_charges_and_volumes_in_r²SCAN": "Pt +0.65 e and 16.0 Å³; O -1.09 e and 11.3 Å³", "elastic_dipole_eV": {"r²SCAN": [15.8, 23.3, 27.5, 0.4, 6.7, -3.5], "HSE06": [16.0, 23.4, 27.8, 0.1, 7.0, -3.8], "PBEsol": [13.9, 21.1, 25.6, 0.6, 6.0, -2.9]}, "relaxation_volume_Å3": {"r²SCAN": 18.9, "HSE06": 19.1, "PBEsol": 18.3}, "relaxation_volume_with_the_Fermi_level_at_the_conduction_band_Å3": {"r²SCAN": 33.3, "HSE06": 33.9, "PBEsol": 32.9}}, "hop": {"largest_moves_between_its_ends": "Pt by (-0.9, -0.8, 0.3) Å and O by (-0.1, -1.0, -0.2) Å", "barrier_eV": {"r²SCAN": 1.17, "HSE06": 1.41, "PBEsol": 1.12}, "migration_dipole_eV": {"r²SCAN": [-4.0, 6.9, -0.2, 0.4, 5.3, -3.5], "HSE06": [-4.4, 6.4, 0.7, 0.1, 5.0, -3.8], "PBEsol": [-4.1, 6.0, -0.6, 0.6, 5.0, -2.9]}, "migration_volume_Å3": {"r²SCAN": 0.3, "HSE06": 0.2, "PBEsol": -0.1}, "slopes_of_the_barrier": {"meV_per_%_of_biaxial_strain": {"(0 0 1)": {"r²SCAN": -38, "HSE06": -22, "PBEsol": -31}}, "meV_per_%_of_strain_under_uniaxial_stress": {"[1 0 0]": {"r²SCAN": 41, "HSE06": 48, "PBEsol": 38}}}, "classical_rates_with_an_assumed_prefactor_of_1e13_per_s": {"at_400_°C": {"log10_of_hops_per_s": {"r²SCAN": 4.2, "HSE06": 2.4, "PBEsol": 4.6}, "factor_at_1_GPa_of_pressure": {"r²SCAN": 0.97, "HSE06": 0.98, "PBEsol": 1.0}, "range_of_the_methods_in_decades": 2.2}, "at_1000_°C": {"log10_of_hops_per_s": {"r²SCAN": 8.4, "HSE06": 7.4, "PBEsol": 8.6}, "factor_at_1_GPa_of_pressure": {"r²SCAN": 0.98, "HSE06": 0.99, "PBEsol": 1.0}, "range_of_the_methods_in_decades": 1.2}}}, "agreement_of_the_methods": "Each of the defect's volumes and slopes has 3 methods. Of the 6 that aren't close to zero, they agree on every sign, and their range is a median 3% of the largest size.", "series_in_r²SCAN": {"hydrostatic_pressure": {"volume_change_%": [-1.5, 0.0, 1.5], "pressure_GPa": [2.8, 0.0, -2.63], "lowest_form": {"mean_distance_from_Pt_to_its_4_nearest_O_Å": [2.024, 2.025, 2.027]}, "saddle": {"mean_distance_from_Pt_to_its_3_nearest_O_Å": [1.973, 1.978, 1.982]}, "barrier_eV": [1.179, 1.172, 1.169]}, "biaxial_strain_on_(0 0 1)": {"strain_%": [-2.0, -1.0, 0.0, 1.0, 2.0], "stress_GPa": [-6.97, -3.54, 0.0, 3.55, 7.05], "volume_change_per_unit_strain": 1.37, "lowest_form": {"mean_distance_from_Pt_to_its_4_nearest_O_Å": [2.018, 2.022, 2.025, 2.028, 2.031]}, "saddle": {"mean_distance_from_Pt_to_its_3_nearest_O_Å": [1.968, 1.973, 1.978, 1.983, 1.99]}, "barrier_eV": [1.272, 1.216, 1.172, 1.14, 1.124]}, "uniaxial_stress_along_[1 0 0]": {"strain_%": [-1.0, 0.0, 1.0], "stress_GPa": [-1.54, 0.0, 1.56], "volume_change_per_unit_strain": 0.38, "lowest_form": {"mean_distance_from_Pt_to_its_4_nearest_O_Å": [2.023, 2.025, 2.027]}, "saddle": {"mean_distance_from_Pt_to_its_3_nearest_O_Å": [1.975, 1.978, 1.982]}, "barrier_eV": [1.133, 1.172, 1.215]}}, "run_times": ["r²SCAN relaxation and search for lower states of the perfect supercell, in the DFT code (170 atoms): 139 s on 8 vCPUs (AMD EPYC).", "r²SCAN relaxation and search for lower states, in the DFT code (171 atoms): 209 s on 8 vCPUs (AMD EPYC).", "r²SCAN relaxations and searches for lower states under strain of the perfect supercell, in the DFT code, 3 runs (170 atoms): 254 to 506 s each on 8 vCPUs (AMD EPYC).", "r²SCAN relaxations and searches for lower states under strain, in the DFT code (171 atoms): 1,528 s on 8 vCPUs (AMD EPYC).", "r²SCAN saddle search and search for lower states, in the DFT code (171 atoms): 1,365 s on 8 vCPUs (AMD EPYC).", "r²SCAN saddle searches and searches for lower states under strain, in the DFT code (171 atoms): 14,727 s on 8 vCPUs (Intel Xeon).", "HSE06 relaxation and search for lower states of the perfect supercell, in the DFT code (170 atoms): 29 s on one H200.", "HSE06 relaxation and search for lower states, in the DFT code (171 atoms): 3,131 s on 16 vCPUs (Intel Xeon).", "HSE06 saddle search and search for lower states, in the DFT code (171 atoms): 7,489 s on 16 vCPUs (Intel Xeon).", "PBEsol relaxation and search for lower states of the perfect supercell, in the DFT code (170 atoms): 99 s on 8 vCPUs (AMD EPYC).", "PBEsol relaxation and search for lower states, in the DFT code (171 atoms): 154 s on 8 vCPUs (Intel Xeon).", "PBEsol saddle search and search for lower states, in the DFT code (171 atoms): 412 s on 8 vCPUs (Intel Xeon)."]}